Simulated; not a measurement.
{"material": "Ru₂Si on F-terminated diamond(001)", "family": "contacts to diamond", "design": {"semiconductor": "diamond", "face": "(001)", "contact": "Ru2Si", "termination": "F"}, "name": "Ru₂Si on F-terminated diamond(001)", "semiconductor": "diamond", "semiconductor_face": "(001)", "contact": "Ru2Si", "contact_structure": "Co₂Si type", "contact_space_group": "Pnma", "spin": "none, so any magnetic order is left out", "terminating_element": "F", "segregated_element": null, "method": "Periodic cells of alternating semiconductor and contact, each with two interfaces and its own orientation of the contact, which takes the strain. The learned potential PET-MAD chose each cell's endings and arrangement. Our DFT code then relaxed all but the semiconductor's middle in r²SCAN (PAW, 480 eV). A barrier joins r²SCAN's Fermi level to the bulk's HSE06 band edges through the electrostatic potential in that middle, with spin–orbit coupling in the valence edge. It and the interface energy are means of the cell's two interfaces. The interface energy is against the bulk semiconductor and the strained contact, whose strain energy is the learned potential's, at the chemical potentials given, which are in the middle of any range that is left free, and against the pure element for any added atoms. That with no reservoir has each cell at the potentials that favour it least, of those that the two crystals allow. A relaxation has settled once its forces are under 0.12 eV/Å and the next step promises under 0.03 eV, or once they are under 0.35 eV/Å and two steps have gained under 0.03 eV.", "check_against_measurements": {"summary": "This method failed its comparison with measurements on such contacts. Against published hole barriers of 38 contacts on bare or terminated diamond, it was 0.62 eV off (root mean square), and 0.31 eV too high on average. The difference between two contacts or terminations was 0.66 eV off, which ties with the 0.67 eV of predicting none. Compounds and interface energies are unchecked. That comparison came before terminated faces were made to keep their order, and a rerun of most of those cases was no better. The calculated gap is 5.30 eV, against a measured 5.47 (as quoted by Baumann and Nemanich, Journal of Applied Physics 83, 2072, 1998). So these values are this method's, and aren't known to be a real contact's.", "properties": {}}, "notes": ["the interface energy includes the added atoms' binding, against their own gas or crystal, so it can be negative", "every interface is clean and at 0 K; the search lets the outer 3 to 4 Å of each crystal mix, which for a reactive metal can take up most or all of the contact, as that may be only 11 Å thick", "the search is short and can miss the lowest arrangement, and the barriers have no image lowering or band bending", "the k-mesh is shifted to leave out the zone's centre, so states at a band's very edge aren't sampled; a negative barrier means that the Fermi level lies in the band, and its size is rough", "VASP supplied the band edges' small steps from the k-mesh to the true extrema, and the spin–orbit shift", "each face has one terminating atom for each of its outer atoms, and the search favoured arrangements that keep that layer on it under the contact"], "electron_barrier_eV": 1.6, "hole_barrier_eV": 3.7, "hse06_band_gap_eV": 5.3, "interface_energy_J_per_m2": -2.0, "interface_energy_with_no_reservoir_J_per_m2": -1.88, "values_are": "means over the cells", "cells_without_a_result": 0, "barrier_standard_error_eV": 0.17, "barrier_standard_error_is": "from these cells' scatter", "chemical_potentials_against_the_elements_eV": {"C": 0.0, "Ru": -0.3, "Si": -0.6}, "cells": [{"contact_face": "(010)", "contact_strains_percent": [2.1, -4.3], "area_angstrom2": 38.0, "formula": "C132F12Ru32Si16", "electron_barrier_eV": 1.77, "hole_barrier_eV": 3.52, "interface_energy_J_per_m2": -1.91, "k_mesh": [6, 4, 1], "largest_force_eV_per_angstrom": 0.198, "relaxation_settled": true, "thickest_mixed_layer_angstrom": 0.0, "contact_atoms": 48, "contact_atoms_over_3.6_angstrom_from_the_semiconductors": 48, "structure_from_the_learned_potential": {"lattice_angstrom": [[5.035, 0.0, 0.0], [0.0, 7.553, 0.0], [1.462, -0.023, 41.098]], "species": ["Ru", "Ru", "Ru", "Ru", "Si", "Si", "Ru", "Ru", "Si", "Si", "Ru", "Ru", "F", "F", "F", "F", "F", "F", "C", "C", "C", "C", "C", "C", "C", "C", "C", "C", "C", "C", "C", "C", "C", "C", "C", "C", "C", "C", "C", "C", "C", "C", "C", "C", "C", "C", "C", "C", "C", "C", "C", "C", "C", "C", "C", "C", "C", "C", "C", "C", "C", "C", "C", "C", "C", "C", "C", "C", "C", "C", "C", "C", "C", "C", "C", "C", "C", "C", "C", "C", "C", "C", "C", "C", "C", "C", "C", "C", "C", "C", "C", "C", "C", "C", "C", "C", "C", "C", "C", "C", "C", "C", "C", "C", "C", "C", "C", "C", "C", "C", "C", "C", "C", "C", "C", "C", "C", "C", "C", "C", "C", "C", "C", "C", "C", "C", "C", "C", "C", "C", "C", "C", "C", "C", "C", "C", "C", "C", "C", "C", "C", "C", "C", "C", "C", "C", "C", "C", "C", "C", "F", "F", "F", "F", "F", "F", "Ru", "Ru", "Si", "Si", "Ru", "Ru", "Si", "Si", "Ru", "Ru", "Ru", "Ru", "Ru", "Si", "Ru", "Ru", "Ru", "Si", "Si", "Si", "Ru", "Ru", "Ru", "Ru", "Ru", "Si", "Ru", "Ru", "Ru", "Si", "Si", "Si", "Ru", "Ru", "Ru", "Ru"], "cartesian_positions_angstrom": [[0.074, 7.487, -15.01], [2.594, 2.646, -15.007], [1.844, 5.329, -15.105], [4.363, 4.807, -15.102], [2.736, 0.043, -14.983], [0.222, 2.54, -14.984], [4.264, 1.552, -13.075], [1.745, 1.018, -13.071], [3.351, 3.787, -13.064], [0.826, 6.341, -13.066], [0.888, 3.902, -12.98], [3.402, 6.229, -12.976], [1.255, 1.243, -10.108], [3.794, 6.3, -10.102], [3.784, 3.781, -10.104], [3.789, 1.269, -10.097], [1.24, 6.288, -10.087], [1.248, 3.777, -10.103], [1.71, 1.254, -8.821], [3.34, 3.774, -8.815], [3.33, 1.252, -8.819], [1.711, 6.286, -8.812], [3.329, 6.292, -8.817], [1.717, 3.771, -8.824], [3.698, 5.035, -8.016], [3.696, -0.001, -8.017], [3.696, 2.51, -8.016], [1.339, -0.008, -8.017], [1.343, 2.514, -8.025], [1.337, 5.029, -8.02], [5.042, 2.51, -7.204], [5.033, -0.002, -7.202], [5.036, 5.026, -7.202], [2.518, 2.518, -7.032], [2.516, -0.002, -7.031], [2.518, 5.036, -7.034], [5.035, 1.256, -6.276], [5.034, 6.289, -6.282], [0.004, 3.771, -6.281], [2.516, 1.257, -6.176], [2.521, 3.776, -6.176], [2.522, 6.293, -6.176], [1.244, 1.257, -5.336], [3.789, 1.257, -5.337], [1.246, 6.294, -5.34], [3.797, 3.775, -5.339], [3.793, 6.296, -5.336], [1.247, 3.775, -5.342], [3.79, 5.035, -4.45], [1.251, 7.552, -4.448], [1.244, 2.519, -4.45], [3.792, 2.517, -4.448], [3.785, -0.002, -4.447], [1.246, 5.031, -4.45], [2.518, 0.0, -3.561], [2.518, 2.518, -3.561], [2.518, 5.036, -3.561], [0.0, 0.0, -3.561], [0.0, 2.518, -3.561], [0.0, 5.036, -3.561], [2.518, 1.259, -2.67], [2.518, 3.777, -2.67], [2.518, 6.294, -2.67], [0.0, 1.259, -2.67], [0.0, 3.777, -2.67], [5.036, 6.294, -2.67], [3.777, 6.294, -1.78], [3.777, 1.259, -1.78], [3.777, 3.777, -1.78], [1.259, 6.294, -1.78], [1.259, 1.259, -1.78], [1.259, 3.777, -1.78], [3.777, 7.553, -0.89], [3.777, 2.518, -0.89], [3.777, 5.036, -0.89], [1.259, 7.553, -0.89], [1.259, 2.518, -0.89], [1.259, 5.036, -0.89], [0.0, 5.036, 0.0], [0.0, 0.0, 0.0], [0.0, 2.518, 0.0], [2.518, 5.036, 0.0], [2.518, 0.0, 0.0], [2.518, 2.518, 0.0], [0.0, 6.294, 0.89], [0.0, 1.259, 0.89], [0.0, 3.777, 0.89], [2.518, 6.294, 0.89], [2.518, 1.259, 0.89], [2.518, 3.777, 0.89], [1.259, 3.777, 1.78], [1.259, 6.294, 1.78], [1.259, 1.259, 1.78], [3.777, 3.777, 1.78], [3.777, 6.294, 1.78], [3.777, 1.259, 1.78], [1.259, 5.036, 2.67], [1.259, 7.553, 2.67], [1.259, 2.518, 2.67], [3.777, 5.036, 2.67], [3.777, 7.553, 2.67], [3.777, 2.518, 2.67], [2.518, 2.518, 3.561], [2.518, 5.036, 3.561], [2.518, 0.0, 3.561], [5.036, 2.518, 3.561], [5.036, 5.036, 3.561], [5.036, 0.0, 3.561], [2.519, 3.777, 4.446], [2.514, 1.257, 4.445], [2.518, 6.295, 4.445], [5.035, 3.777, 4.456], [0.002, 1.26, 4.452], [0.002, 6.292, 4.454], [3.764, 3.777, 5.339], [1.274, 3.781, 5.34], [3.763, 6.3, 5.34], [1.27, 1.26, 5.341], [3.762, 1.258, 5.332], [1.272, 6.296, 5.336], [3.761, 2.519, 6.225], [1.274, -0.004, 6.227], [1.271, 2.522, 6.224], [3.764, 5.036, 6.223], [3.761, 7.557, 6.226], [1.272, 5.042, 6.224], [5.037, 2.519, 7.063], [5.036, 5.036, 7.064], [-0.004, 0.002, 7.063], [2.514, 2.519, 7.167], [2.521, 7.557, 7.17], [2.519, 5.04, 7.163], [5.035, 6.297, 7.918], [5.034, 1.262, 7.924], [5.036, 3.776, 7.918], [2.514, 1.262, 8.096], [2.518, 6.295, 8.088], [2.513, 3.779, 8.088], [3.856, 6.292, 8.906], [1.174, 3.775, 8.906], [1.178, 6.293, 8.906], [1.174, 1.265, 8.909], [3.857, 3.782, 8.904], [3.854, 1.258, 8.909], [4.227, 7.551, 9.695], [4.226, 5.035, 9.704], [0.803, 5.035, 9.702], [0.806, 7.553, 9.698], [0.804, 2.521, 9.698], [4.226, 2.519, 9.702], [3.753, 7.557, 10.966], [1.278, 5.038, 10.983], [1.274, 2.52, 10.972], [3.758, 5.045, 10.984], [1.277, -0.002, 10.981], [3.759, 2.541, 10.994], [4.108, 2.428, 13.858], [1.586, 0.109, 13.862], [1.647, 2.553, 13.943], [4.162, 7.538, 13.944], [0.722, 4.785, 13.947], [3.241, 5.313, 13.953], [2.249, 6.298, 15.864], [4.77, 3.8, 15.861], [3.142, 1.013, 15.984], [0.626, 1.533, 15.986], [2.397, 3.694, 15.887], [4.912, 6.404, 15.892], [3.331, 5.344, 17.913], [4.21, 0.124, 17.956], [1.554, 7.413, 17.954], [0.814, 4.756, 17.915], [4.074, 2.685, 17.952], [1.695, 2.424, 17.957], [2.254, 6.194, 19.974], [4.776, 3.9, 19.976], [3.134, 0.993, 19.967], [0.618, 1.548, 19.966], [4.885, 6.424, 19.978], [2.372, 3.67, 19.979], [3.314, 5.326, 22.01], [4.195, 0.124, 22.003], [1.563, 7.445, 22.0], [0.797, 4.77, 22.014], [4.083, 2.648, 22.001], [1.678, 2.418, 22.002], [2.238, 6.194, 24.019], [4.759, 3.894, 24.022], [3.116, 0.975, 24.065], [0.6, 1.561, 24.064], [4.892, 6.456, 24.027], [2.378, 3.633, 24.027]]}, "structure_relaxed_in_r2scan": {"lattice_angstrom": [[5.035, 0.0, 0.0], [0.0, 7.553, 0.0], [1.529, -0.01, 42.188]], "species": ["Ru", "Ru", "Ru", "Ru", "Si", "Si", "Ru", "Ru", "Si", "Si", "Ru", "Ru", "F", "F", "F", "F", "F", "F", "C", "C", "C", "C", "C", "C", "C", "C", "C", "C", "C", "C", "C", "C", "C", "C", "C", "C", "C", "C", "C", "C", "C", "C", "C", "C", "C", "C", "C", "C", "C", "C", "C", "C", "C", "C", "C", "C", "C", "C", "C", "C", "C", "C", "C", "C", "C", "C", "C", "C", "C", "C", "C", "C", "C", "C", "C", "C", "C", "C", "C", "C", "C", "C", "C", "C", "C", "C", "C", "C", "C", "C", "C", "C", "C", "C", "C", "C", "C", "C", "C", "C", "C", "C", "C", "C", "C", "C", "C", "C", "C", "C", "C", "C", "C", "C", "C", "C", "C", "C", "C", "C", "C", "C", "C", "C", "C", "C", "C", "C", "C", "C", "C", "C", "C", "C", "C", "C", "C", "C", "C", "C", "C", "C", "C", "C", "C", "C", "C", "C", "C", "C", "F", "F", "F", "F", "F", "F", "Ru", "Ru", "Si", "Si", "Ru", "Ru", "Si", "Si", "Ru", "Ru", "Ru", "Ru", "Ru", "Si", "Ru", "Ru", "Ru", "Si", "Si", "Si", "Ru", "Ru", "Ru", "Ru", "Ru", "Si", "Ru", "Ru", "Ru", "Si", "Si", "Si", "Ru", "Ru", "Ru", "Ru"], "cartesian_positions_angstrom": [[0.062, 7.46, -15.623], [2.58, 2.658, -15.623], [1.773, 5.313, -15.688], [4.291, 4.805, -15.688], [2.704, 0.04, -15.619], [0.186, 2.524, -15.618], [4.247, 1.503, -13.698], [1.729, 1.062, -13.698], [3.317, 3.737, -13.6], [0.799, 6.381, -13.6], [0.843, 3.881, -13.623], [3.361, 6.236, -13.623], [1.245, 1.26, -10.107], [3.782, 6.295, -10.096], [3.778, 3.771, -10.098], [3.777, 1.259, -10.096], [1.253, 6.29, -10.098], [1.246, 3.784, -10.102], [1.704, 1.257, -8.838], [3.321, 3.772, -8.83], [3.326, 1.259, -8.826], [1.709, 6.296, -8.83], [3.331, 6.292, -8.825], [1.698, 3.774, -8.832], [3.694, 5.029, -8.022], [3.701, 0.0, -8.021], [3.698, 2.518, -8.022], [1.338, 0.001, -8.024], [1.337, 2.513, -8.025], [1.335, 5.036, -8.028], [5.035, 2.514, -7.214], [5.039, -0.005, -7.21], [5.034, 5.032, -7.216], [2.517, 2.515, -7.038], [2.518, -0.001, -7.038], [2.513, 5.032, -7.038], [5.039, 1.256, -6.286], [5.035, 6.288, -6.286], [-0.001, 3.774, -6.29], [2.518, 1.257, -6.184], [2.515, 3.773, -6.184], [2.519, 6.292, -6.185], [1.248, 1.257, -5.341], [3.792, 1.259, -5.344], [1.247, 6.294, -5.345], [3.789, 3.776, -5.345], [3.789, 6.294, -5.341], [1.242, 3.779, -5.343], [3.79, 5.034, -4.452], [1.246, 7.551, -4.451], [1.246, 2.518, -4.453], [3.789, 2.518, -4.453], [3.79, 0.001, -4.452], [1.246, 5.037, -4.451], [2.518, 0.0, -3.561], [2.518, 2.518, -3.561], [2.518, 5.036, -3.561], [0.0, 0.0, -3.561], [0.0, 2.518, -3.561], [0.0, 5.036, -3.561], [2.518, 1.259, -2.67], [2.518, 3.777, -2.67], [2.518, 6.294, -2.67], [0.0, 1.259, -2.67], [0.0, 3.777, -2.67], [5.036, 6.294, -2.67], [3.777, 6.294, -1.78], [3.777, 1.259, -1.78], [3.777, 3.777, -1.78], [1.259, 6.294, -1.78], [1.259, 1.259, -1.78], [1.259, 3.777, -1.78], [3.777, 7.553, -0.89], [3.777, 2.518, -0.89], [3.777, 5.036, -0.89], [1.259, 7.553, -0.89], [1.259, 2.518, -0.89], [1.259, 5.036, -0.89], [0.0, 5.036, 0.0], [0.0, 0.0, 0.0], [0.0, 2.518, 0.0], [2.518, 5.036, 0.0], [2.518, 0.0, 0.0], [2.518, 2.518, 0.0], [0.0, 6.294, 0.89], [0.0, 1.259, 0.89], [0.0, 3.777, 0.89], [2.518, 6.294, 0.89], [2.518, 1.259, 0.89], [2.518, 3.777, 0.89], [1.259, 3.777, 1.78], [1.259, 6.294, 1.78], [1.259, 1.259, 1.78], [3.777, 3.777, 1.78], [3.777, 6.294, 1.78], [3.777, 1.259, 1.78], [1.259, 5.036, 2.67], [1.259, 7.553, 2.67], [1.259, 2.518, 2.67], [3.777, 5.036, 2.67], [3.777, 7.553, 2.67], [3.777, 2.518, 2.67], [2.518, 2.518, 3.561], [2.518, 5.036, 3.561], [2.518, 0.0, 3.561], [5.036, 2.518, 3.561], [5.036, 5.036, 3.561], [5.036, 0.0, 3.561], [2.516, 3.777, 4.444], [2.518, 1.259, 4.444], [2.519, 6.294, 4.445], [5.034, 3.777, 4.456], [-0.001, 1.259, 4.456], [0.0, 6.294, 4.457], [3.76, 3.774, 5.34], [1.273, 3.774, 5.341], [3.762, 6.294, 5.342], [1.273, 1.26, 5.339], [3.762, 1.258, 5.34], [1.274, 6.295, 5.341], [3.762, 2.516, 6.232], [1.274, 0.002, 6.231], [1.272, 2.517, 6.234], [3.762, 5.033, 6.229], [3.761, 7.553, 6.232], [1.274, 5.034, 6.229], [5.034, 2.52, 7.074], [5.036, 5.038, 7.07], [0.0, 0.001, 7.071], [2.518, 2.52, 7.178], [2.517, 7.555, 7.178], [2.518, 5.037, 7.174], [5.035, 6.296, 7.927], [5.034, 1.26, 7.926], [5.037, 3.781, 7.926], [2.517, 1.261, 8.103], [2.517, 6.295, 8.102], [2.519, 3.78, 8.102], [3.854, 6.296, 8.912], [1.182, 3.779, 8.912], [1.18, 6.298, 8.914], [1.18, 1.26, 8.912], [3.856, 3.776, 8.914], [3.854, 1.259, 8.912], [4.223, 7.554, 9.719], [4.226, 5.037, 9.717], [0.812, 5.038, 9.719], [0.808, 7.556, 9.721], [0.811, 2.52, 9.716], [4.226, 2.516, 9.72], [3.766, 7.557, 10.986], [1.267, 5.036, 10.988], [1.268, 2.516, 10.984], [3.771, 5.034, 10.986], [1.263, 0.005, 10.991], [3.77, 2.516, 10.989], [4.139, 2.458, 14.415], [1.622, 0.086, 14.416], [1.665, 2.586, 14.402], [4.183, 7.511, 14.402], [0.739, 4.826, 14.494], [3.257, 5.271, 14.495], [2.277, 6.289, 16.412], [4.794, 3.808, 16.411], [3.205, 1.018, 16.481], [0.687, 1.525, 16.481], [2.401, 3.672, 16.418], [4.919, 6.425, 16.418], [3.318, 5.325, 18.438], [4.211, 0.106, 18.471], [1.587, 7.432, 18.46], [0.801, 4.771, 18.438], [4.105, 2.665, 18.46], [1.693, 2.438, 18.471], [2.299, 6.199, 20.478], [4.816, 3.899, 20.478], [3.171, 1.002, 20.48], [0.654, 1.542, 20.48], [4.913, 6.444, 20.479], [2.395, 3.653, 20.479], [3.338, 5.319, 22.5], [4.21, 0.122, 22.502], [1.596, 7.43, 22.501], [0.82, 4.778, 22.499], [4.114, 2.668, 22.501], [1.693, 2.422, 22.502], [2.299, 6.217, 24.51], [4.816, 3.88, 24.509], [3.193, 0.995, 24.543], [0.675, 1.549, 24.543], [4.923, 6.44, 24.52], [2.406, 3.657, 24.52]]}}, {"contact_face": "(001)", "contact_strains_percent": [-4.3, -5.7], "area_angstrom2": 38.0, "formula": "C132F12Ru36Si20", "electron_barrier_eV": 1.43, "hole_barrier_eV": 3.87, "interface_energy_J_per_m2": -2.09, "k_mesh": [6, 4, 1], "largest_force_eV_per_angstrom": 0.328, "relaxation_settled": true, "thickest_mixed_layer_angstrom": 0.0, "contact_atoms": 56, "contact_atoms_over_3.6_angstrom_from_the_semiconductors": 56, "structure_from_the_learned_potential": {"lattice_angstrom": [[5.035, 0.0, 0.0], [0.0, 7.553, 0.0], [-0.598, -3.17, 43.444]], "species": ["Ru", "Ru", "Ru", "Ru", "Si", "Si", "Ru", "Ru", "Ru", "Ru", "Si", "Si", "F", "F", "F", "F", "F", "F", "C", "C", "C", "C", "C", "C", "C", "C", "C", "C", "C", "C", "C", "C", "C", "C", "C", "C", "C", "C", "C", "C", "C", "C", "C", "C", "C", "C", "C", "C", "C", "C", "C", "C", "C", "C", "C", "C", "C", "C", "C", "C", "C", "C", "C", "C", "C", "C", "C", "C", "C", "C", "C", "C", "C", "C", "C", "C", "C", "C", "C", "C", "C", "C", "C", "C", "C", "C", "C", "C", "C", "C", "C", "C", "C", "C", "C", "C", "C", "C", "C", "C", "C", "C", "C", "C", "C", "C", "C", "C", "C", "C", "C", "C", "C", "C", "C", "C", "C", "C", "C", "C", "C", "C", "C", "C", "C", "C", "C", "C", "C", "C", "C", "C", "C", "C", "C", "C", "C", "C", "C", "C", "C", "C", "C", "C", "C", "C", "C", "C", "C", "C", "F", "F", "F", "F", "F", "F", "Si", "Si", "Ru", "Ru", "Ru", "Ru", "Si", "Si", "Ru", "Ru", "Ru", "Ru", "Si", "Si", "Ru", "Ru", "Ru", "Ru", "Si", "Si", "Ru", "Ru", "Ru", "Ru", "Si", "Si", "Ru", "Ru", "Ru", "Ru", "Si", "Si", "Ru", "Ru", "Ru", "Ru", "Si", "Si", "Ru", "Ru", "Ru", "Ru", "Si", "Si"], "cartesian_positions_angstrom": [[2.864, 6.897, -15.568], [2.865, 3.278, -15.571], [0.33, 7.14, -15.154], [0.33, 3.04, -15.156], [4.126, 5.087, -14.451], [4.461, 1.313, -13.749], [2.097, 1.312, -13.835], [1.559, 5.088, -13.834], [3.783, 3.41, -12.901], [3.787, 6.765, -12.9], [1.154, 3.097, -12.758], [1.154, 7.082, -12.758], [3.769, 6.288, -10.115], [3.766, 3.782, -10.123], [3.789, 1.265, -10.098], [1.242, 1.263, -10.09], [1.239, 6.273, -10.083], [1.213, 3.779, -10.08], [3.325, 6.293, -8.82], [3.328, 1.254, -8.815], [3.319, 3.773, -8.818], [1.71, 1.254, -8.807], [1.702, 3.771, -8.804], [1.711, 6.294, -8.804], [3.698, 5.034, -8.028], [3.699, 2.517, -8.022], [1.337, 2.511, -8.01], [3.696, 7.548, -8.022], [1.337, -0.002, -8.008], [1.34, 5.036, -8.014], [5.038, 5.034, -7.206], [0.001, 2.514, -7.2], [5.033, -0.005, -7.2], [2.518, 2.517, -7.03], [2.519, 5.033, -7.033], [2.518, -0.007, -7.032], [5.038, 6.287, -6.274], [5.039, 1.257, -6.272], [-0.001, 3.772, -6.275], [2.522, 6.291, -6.176], [2.523, 1.254, -6.18], [2.522, 3.775, -6.177], [1.249, 6.294, -5.335], [1.252, 1.261, -5.338], [3.79, 3.778, -5.333], [3.794, 6.296, -5.342], [1.251, 3.775, -5.34], [3.791, 1.258, -5.34], [3.79, 2.515, -4.447], [1.247, 0.002, -4.447], [1.246, 5.031, -4.45], [3.79, 5.042, -4.448], [1.245, 2.519, -4.449], [3.788, 7.552, -4.45], [2.518, 0.0, -3.561], [2.518, 2.518, -3.561], [2.518, 5.036, -3.561], [0.0, 0.0, -3.561], [0.0, 2.518, -3.561], [0.0, 5.036, -3.561], [2.518, 1.259, -2.67], [2.518, 3.777, -2.67], [2.518, 6.294, -2.67], [0.0, 1.259, -2.67], [0.0, 3.777, -2.67], [5.036, 6.294, -2.67], [3.777, 6.294, -1.78], [3.777, 1.259, -1.78], [3.777, 3.777, -1.78], [1.259, 6.294, -1.78], [1.259, 1.259, -1.78], [1.259, 3.777, -1.78], [3.777, 7.553, -0.89], [3.777, 2.518, -0.89], [3.777, 5.036, -0.89], [1.259, 7.553, -0.89], [1.259, 2.518, -0.89], [1.259, 5.036, -0.89], [0.0, 5.036, 0.0], [0.0, 0.0, 0.0], [0.0, 2.518, 0.0], [2.518, 5.036, 0.0], [2.518, 0.0, 0.0], [2.518, 2.518, 0.0], [0.0, 6.294, 0.89], [0.0, 1.259, 0.89], [0.0, 3.777, 0.89], [2.518, 6.294, 0.89], [2.518, 1.259, 0.89], [2.518, 3.777, 0.89], [1.259, 3.777, 1.78], [1.259, 6.294, 1.78], [1.259, 1.259, 1.78], [3.777, 3.777, 1.78], [3.777, 6.294, 1.78], [3.777, 1.259, 1.78], [1.259, 5.036, 2.67], [1.259, 7.553, 2.67], [1.259, 2.518, 2.67], [3.777, 5.036, 2.67], [3.777, 7.553, 2.67], [3.777, 2.518, 2.67], [2.518, 2.518, 3.561], [2.518, 5.036, 3.561], [2.518, 0.0, 3.561], [5.036, 2.518, 3.561], [5.036, 5.036, 3.561], [5.036, 0.0, 3.561], [2.52, 1.26, 4.444], [2.516, 6.294, 4.445], [2.52, 3.775, 4.444], [5.035, 6.295, 4.453], [5.036, 1.258, 4.455], [5.035, 3.777, 4.454], [1.274, 1.258, 5.337], [3.763, 6.294, 5.34], [1.272, 6.295, 5.34], [3.764, 1.26, 5.342], [3.763, 3.777, 5.342], [1.272, 3.779, 5.337], [1.275, -0.002, 6.225], [3.76, 7.552, 6.227], [1.276, 2.518, 6.224], [3.764, 2.519, 6.227], [1.275, 5.038, 6.228], [3.76, 5.038, 6.226], [5.041, -0.001, 7.063], [5.037, 2.521, 7.064], [5.036, 5.035, 7.066], [2.516, 0.002, 7.171], [2.516, 2.519, 7.17], [2.515, 5.037, 7.171], [5.04, 3.776, 7.923], [5.039, 1.261, 7.919], [5.036, 6.297, 7.92], [2.514, 3.776, 8.097], [2.52, 1.26, 8.099], [2.516, 6.296, 8.094], [3.856, 3.778, 8.898], [3.86, 1.258, 8.904], [3.858, 6.296, 8.9], [1.178, 6.298, 8.914], [1.179, 1.263, 8.912], [1.176, 3.779, 8.921], [4.22, 2.522, 9.692], [4.224, 5.038, 9.693], [0.809, 7.556, 9.71], [4.226, 7.555, 9.701], [0.799, 2.515, 9.711], [0.799, 5.038, 9.712], [3.718, 2.534, 10.959], [3.735, 5.028, 10.968], [1.282, 7.557, 10.982], [3.764, 0.007, 10.982], [1.248, 5.038, 11.008], [1.245, 2.523, 11.009], [3.678, 5.804, 13.614], [3.679, 1.81, 13.618], [1.042, 5.487, 13.758], [1.048, 2.121, 13.76], [3.267, 3.808, 14.682], [2.729, 0.027, 14.694], [0.367, 0.027, 14.621], [0.7, 3.806, 15.304], [4.495, 1.761, 16.012], [4.494, 5.849, 16.015], [1.959, 1.998, 16.42], [1.958, 5.619, 16.428], [3.114, 0.031, 17.207], [3.175, 3.806, 17.309], [0.577, 0.035, 17.777], [0.469, 3.796, 17.777], [3.694, 1.873, 18.628], [3.703, 5.736, 18.628], [1.091, 1.921, 19.098], [1.102, 5.687, 19.065], [2.275, 0.024, 19.973], [2.27, 3.808, 19.936], [4.798, 0.03, 20.393], [4.776, 3.814, 20.411], [3.616, 1.913, 21.252], [3.61, 5.701, 21.275], [1.2, 1.929, 21.713], [1.195, 5.684, 21.702], [3.03, 0.042, 22.597], [3.025, 3.795, 22.589], [0.612, 0.023, 23.026], [0.607, 3.811, 23.043], [4.483, 1.916, 23.892], [4.462, 5.698, 23.906], [1.954, 1.919, 24.369], [1.949, 5.698, 24.327], [3.13, 0.036, 25.223], [3.135, 3.8, 25.21], [0.528, -0.019, 25.674], [0.529, 3.852, 25.675], [3.762, 1.92, 26.527], [3.648, 5.692, 26.52], [1.055, 1.918, 26.985], [1.114, 5.693, 27.098]]}, "structure_relaxed_in_r2scan": {"lattice_angstrom": [[5.035, 0.0, 0.0], [0.0, 7.553, 0.0], [-0.594, -3.153, 44.144]], "species": ["Ru", "Ru", "Ru", "Ru", "Si", "Si", "Ru", "Ru", "Ru", "Ru", "Si", "Si", "F", "F", "F", "F", "F", "F", "C", "C", "C", "C", "C", "C", "C", "C", "C", "C", "C", "C", "C", "C", "C", "C", "C", "C", "C", "C", "C", "C", "C", "C", "C", "C", "C", "C", "C", "C", "C", "C", "C", "C", "C", "C", "C", "C", "C", "C", "C", "C", "C", "C", "C", "C", "C", "C", "C", "C", "C", "C", "C", "C", "C", "C", "C", "C", "C", "C", "C", "C", "C", "C", "C", "C", "C", "C", "C", "C", "C", "C", "C", "C", "C", "C", "C", "C", "C", "C", "C", "C", "C", "C", "C", "C", "C", "C", "C", "C", "C", "C", "C", "C", "C", "C", "C", "C", "C", "C", "C", "C", "C", "C", "C", "C", "C", "C", "C", "C", "C", "C", "C", "C", "C", "C", "C", "C", "C", "C", "C", "C", "C", "C", "C", "C", "C", "C", "C", "C", "C", "C", "F", "F", "F", "F", "F", "F", "Si", "Si", "Ru", "Ru", "Ru", "Ru", "Si", "Si", "Ru", "Ru", "Ru", "Ru", "Si", "Si", "Ru", "Ru", "Ru", "Ru", "Si", "Si", "Ru", "Ru", "Ru", "Ru", "Si", "Si", "Ru", "Ru", "Ru", "Ru", "Si", "Si", "Ru", "Ru", "Ru", "Ru", "Si", "Si", "Ru", "Ru", "Ru", "Ru", "Si", "Si"], "cartesian_positions_angstrom": [[2.845, 6.916, -16.15], [2.843, 3.229, -16.156], [0.308, 7.086, -15.684], [0.305, 3.06, -15.689], [4.101, 5.072, -14.992], [4.495, 1.296, -14.261], [2.074, 1.298, -14.387], [1.582, 5.071, -14.306], [3.703, 3.372, -13.491], [3.704, 6.773, -13.49], [1.076, 3.072, -13.284], [1.081, 7.073, -13.284], [3.78, 6.304, -10.099], [3.79, 3.776, -10.094], [3.785, 1.261, -10.093], [1.257, 1.267, -10.109], [1.241, 6.295, -10.094], [1.245, 3.783, -10.093], [3.326, 6.298, -8.825], [3.329, 1.261, -8.824], [3.33, 3.78, -8.826], [1.706, 1.263, -8.832], [1.707, 3.779, -8.824], [1.704, 6.295, -8.827], [3.697, 5.04, -8.019], [3.697, 2.524, -8.022], [1.34, 2.519, -8.017], [3.699, 7.553, -8.021], [1.34, 0.006, -8.024], [1.34, 5.037, -8.02], [5.039, 5.037, -7.205], [-0.001, 2.52, -7.206], [5.04, 0.0, -7.207], [2.518, 2.518, -7.031], [2.517, 5.036, -7.029], [2.516, 0.002, -7.036], [5.034, 6.296, -6.281], [5.037, 1.26, -6.283], [0.0, 3.778, -6.281], [2.519, 6.299, -6.182], [2.518, 1.258, -6.183], [2.519, 3.776, -6.178], [1.246, 6.295, -5.341], [1.247, 1.258, -5.338], [3.792, 3.774, -5.337], [3.79, 6.297, -5.338], [1.245, 3.777, -5.337], [3.789, 1.26, -5.342], [3.79, 2.516, -4.45], [1.246, -0.002, -4.45], [1.245, 5.038, -4.451], [3.791, 5.035, -4.452], [1.246, 2.518, -4.45], [3.79, 7.557, -4.45], [2.518, 0.0, -3.561], [2.518, 2.518, -3.561], [2.518, 5.036, -3.561], [0.0, 0.0, -3.561], [0.0, 2.518, -3.561], [0.0, 5.036, -3.561], [2.518, 1.259, -2.67], [2.518, 3.777, -2.67], [2.518, 6.294, -2.67], [0.0, 1.259, -2.67], [0.0, 3.777, -2.67], [5.036, 6.294, -2.67], [3.777, 6.294, -1.78], [3.777, 1.259, -1.78], [3.777, 3.777, -1.78], [1.259, 6.294, -1.78], [1.259, 1.259, -1.78], [1.259, 3.777, -1.78], [3.777, 7.553, -0.89], [3.777, 2.518, -0.89], [3.777, 5.036, -0.89], [1.259, 7.553, -0.89], [1.259, 2.518, -0.89], [1.259, 5.036, -0.89], [0.0, 5.036, 0.0], [0.0, 0.0, 0.0], [0.0, 2.518, 0.0], [2.518, 5.036, 0.0], [2.518, 0.0, 0.0], [2.518, 2.518, 0.0], [0.0, 6.294, 0.89], [0.0, 1.259, 0.89], [0.0, 3.777, 0.89], [2.518, 6.294, 0.89], [2.518, 1.259, 0.89], [2.518, 3.777, 0.89], [1.259, 3.777, 1.78], [1.259, 6.294, 1.78], [1.259, 1.259, 1.78], [3.777, 3.777, 1.78], [3.777, 6.294, 1.78], [3.777, 1.259, 1.78], [1.259, 5.036, 2.67], [1.259, 7.553, 2.67], [1.259, 2.518, 2.67], [3.777, 5.036, 2.67], [3.777, 7.553, 2.67], [3.777, 2.518, 2.67], [2.518, 2.518, 3.561], [2.518, 5.036, 3.561], [2.518, 0.0, 3.561], [5.036, 2.518, 3.561], [5.036, 5.036, 3.561], [5.036, 0.0, 3.561], [2.514, 1.259, 4.442], [2.517, 6.294, 4.442], [2.512, 3.777, 4.442], [5.028, 6.295, 4.451], [5.033, 1.259, 4.454], [5.033, 3.776, 4.454], [1.27, 1.258, 5.339], [3.759, 6.296, 5.338], [1.269, 6.295, 5.33], [3.759, 1.258, 5.336], [3.758, 3.779, 5.337], [1.27, 3.777, 5.338], [1.268, -0.003, 6.225], [3.758, 7.554, 6.225], [1.269, 2.519, 6.227], [3.756, 2.517, 6.221], [1.268, 5.039, 6.221], [3.756, 5.038, 6.225], [5.031, -0.002, 7.064], [5.029, 2.518, 7.062], [5.032, 5.039, 7.058], [2.513, -0.002, 7.169], [2.516, 2.52, 7.167], [2.509, 5.036, 7.164], [5.032, 3.78, 7.911], [5.032, 1.258, 7.915], [5.032, 6.294, 7.918], [2.514, 3.779, 8.093], [2.512, 1.259, 8.092], [2.515, 6.292, 8.093], [3.855, 3.774, 8.896], [3.851, 1.26, 8.897], [3.851, 6.298, 8.901], [1.175, 6.294, 8.904], [1.174, 1.261, 8.906], [1.174, 3.779, 8.905], [4.22, 2.515, 9.699], [4.218, 5.037, 9.696], [0.803, 7.554, 9.709], [4.217, 7.556, 9.71], [0.804, 2.52, 9.706], [0.802, 5.036, 9.706], [3.752, 2.519, 10.964], [3.751, 5.031, 10.961], [1.263, 7.554, 10.978], [3.754, 0.005, 10.979], [1.264, 5.024, 10.973], [1.275, 2.517, 10.967], [3.705, 5.812, 13.944], [3.701, 1.8, 13.946], [1.078, 5.524, 14.129], [1.077, 2.089, 14.128], [3.187, 3.808, 14.938], [2.706, 0.028, 15.044], [0.286, 0.03, 14.942], [0.682, 3.806, 15.611], [4.47, 1.813, 16.325], [4.472, 5.798, 16.33], [1.933, 1.967, 16.787], [1.936, 5.645, 16.792], [3.113, 0.03, 17.558], [3.144, 3.805, 17.559], [0.526, 0.031, 18.025], [0.438, 3.807, 18.055], [3.708, 1.9, 18.932], [3.708, 5.711, 18.937], [1.097, 1.923, 19.351], [1.1, 5.691, 19.35], [2.236, 0.031, 20.184], [2.241, 3.804, 20.171], [4.75, 0.029, 20.66], [4.745, 3.809, 20.696], [3.629, 1.912, 21.53], [3.635, 5.703, 21.555], [1.21, 1.924, 21.939], [1.21, 5.689, 21.935], [2.976, 0.035, 22.828], [2.977, 3.802, 22.827], [0.551, 0.023, 23.209], [0.558, 3.814, 23.238], [4.476, 1.916, 24.07], [4.471, 5.697, 24.104], [1.944, 1.921, 24.593], [1.948, 5.695, 24.579], [3.086, 0.037, 25.415], [3.088, 3.801, 25.415], [0.479, 0.015, 25.836], [0.479, 3.824, 25.842], [3.745, 1.919, 26.717], [3.658, 5.695, 26.731], [1.041, 1.921, 27.218], [1.076, 5.696, 27.217]]}}], "notes_on_the_results": {"notes": ["the search could add or remove atoms at the chemical potentials given, as if from a reservoir, and the interface energy includes what that gained; had the two crystals been their only source, with pure elements left over, the same cells would give −1.88 J/m², or less if those elements reacted in turn"]}, "run_times": ["structure search with the learned potential PET-MAD, 2 runs (192 to 200 atoms): 1,416 to 1,871 s each on 16 vCPUs (AMD EPYC).", "r²SCAN relaxation in our DFT code, 2 runs (192 to 200 atoms): 533 to 630 s each on 16 vCPUs (AMD EPYC).", "r²SCAN single point in our DFT code, 2 runs (192 to 200 atoms): 469 to 830 s each on 16 vCPUs (AMD EPYC, Intel Xeon)."]}